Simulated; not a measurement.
{"material": "amorphous B₄₅Al₃₂Y₂₃ oxide", "nominal_atomic_percent": {"Al": 12.8, "B": 18.0, "O": 60.0, "Y": 9.2}, "how_its_cells_were_made": "The learned potential PET-MAD-S 1.6 cooled 6 melts of about 100 atoms (starting temperature 3600 to 4300 K) at 99 to 120 K/ps, with its pressure corrected to DFT's, to 45% of their starting temperature, and then to 300 K in a few ps. VASP, in r²SCAN+rVV10 without spin, then relaxed each glass's atoms and volume at 0 K. Springs kept the hot anions from pairing. So fast a quench leaves more disorder than a real glass has, and the composition may really crystallise or unmix.", "caution": "Some of these results are doubtful; see the notes after them.", "cell": "Number 5 of 6. One cell's values scatter about the glass's.", "atoms_in_the_cell": {"Al": 13, "B": 18, "O": 60, "Y": 9}, "structure": {"method": "A learned potential's quench, last relaxed in r²SCAN+rVV10 by our DFT code.", "cubic_cell_side_angstrom": 10.627, "positions_angstrom": {"Al": [[1.74, 7.65, 2.48], [0.3, 3.24, 8.62], [2.31, 0.96, 8.96], [7.97, 0.65, 7.09], [8.11, 7.59, 8.28], [0.26, 3.99, 4.08], [0.39, 7.42, 7.2], [8.88, 7.47, 2.81], [7.99, 8.66, 5.5], [7.36, 8.86, 1.14], [3.48, 6.7, 7.9], [2.23, 0.64, 1.29], [7.59, 10.57, 3.65]], "B": [[1.01, 2.77, 1.76], [8.5, 2.3, 4.55], [8.0, 4.89, 1.78], [3.04, 6.72, 0.23], [5.11, 7.87, 10.12], [2.25, 9.2, 7.57], [6.7, 5.22, 9.41], [4.57, 1.07, 0.02], [3.46, 8.34, 4.44], [1.34, 5.99, 9.08], [8.38, 3.19, 7.7], [0.23, 6.89, 4.57], [9.81, 10.26, 5.27], [5.61, 4.21, 2.27], [4.38, 2.68, 5.85], [5.15, 5.1, 5.9], [2.28, 10.12, 3.36], [10.18, 1.63, 0.37]], "O": [[8.95, 5.81, 2.1], [9.38, 6.8, 7.32], [0.98, 8.93, 8.0], [2.32, 0.81, 3.16], [1.05, 4.63, 9.35], [0.02, 5.55, 4.84], [3.1, 8.26, 7.07], [0.57, 7.78, 5.5], [2.28, 2.57, 1.37], [9.62, 3.76, 7.56], [4.03, 2.55, 7.13], [8.2, 1.96, 8.32], [7.08, 8.0, 6.91], [6.21, 5.69, 5.25], [4.67, 8.18, 4.97], [0.34, 6.84, 9.72], [9.14, 8.44, 1.28], [2.79, 10.48, 7.63], [4.24, 7.34, 0.51], [9.2, 3.5, 4.46], [3.06, 7.35, 3.58], [7.07, 7.79, 2.52], [6.29, 0.41, 7.46], [0.3, 0.33, 5.3], [4.12, 1.65, 4.98], [3.82, 1.56, 9.58], [0.18, 7.29, 3.2], [6.73, 9.8, 4.96], [7.16, 10.39, 1.97], [1.62, 6.24, 7.68], [8.52, 7.23, 4.59], [5.66, 2.88, 2.12], [4.46, 4.86, 2.6], [5.89, 4.32, 9.72], [7.53, 6.18, 9.27], [1.69, 3.15, 4.58], [6.74, 5.04, 2.32], [0.19, 1.64, 1.64], [2.8, 6.27, 9.59], [4.43, 5.63, 6.9], [8.01, 1.68, 3.43], [9.04, 9.92, 6.44], [8.34, 3.93, 0.9], [7.28, 3.91, 7.31], [3.99, 0.5, 1.09], [4.81, 7.71, 8.8], [2.03, 6.6, 1.14], [8.66, 8.96, 9.11], [6.21, 8.52, 10.52], [0.52, 3.95, 2.28], [5.91, 1.27, 10.44], [1.51, 0.19, 10.33], [4.81, 3.86, 5.27], [8.27, 1.73, 5.74], [2.75, 9.55, 4.52], [10.41, 2.76, 10.26], [1.87, 9.41, 2.22], [9.28, 0.67, 0.13], [9.15, 9.77, 4.13], [1.31, 2.0, 7.97]], "Y": [[8.45, 5.35, 5.87], [5.27, 9.24, 6.84], [5.74, 2.34, 8.46], [3.6, 2.84, 3.21], [5.46, 6.74, 3.42], [10.37, 5.1, 0.46], [2.02, 1.38, 5.87], [10.35, 9.19, 10.18], [7.47, 1.78, 1.17]]}}, "density": {"method": "The volume that VASP's r²SCAN+rVV10 gave after the learned potential's quench.", "known_error": "It was 4% from the measured density (root mean square) in 45 oxide glasses and dense films.", "g_per_cm3": 3.19}, "thermal_conductivity": {"method": "Calculated by the harmonic theory of Allen and Feldman, in r²SCAN+rVV10 without spin, by our plane-wave PAW DFT code. That relaxed the cell's atoms again at its volume, to 0.003 eV/Å, and found its force constants by perturbation theory, at 500 eV and Γ. They were interpolated to 4×4×4 wavevectors, with the long-ranged forces of the Born charges. A mode's diffusivity sums its couplings to the others by the heat flux, and we gave that sum's delta function a Gaussian's standard deviation of 1.5 meV, which is four spacings of the lower half of the modes. The modes have Bose–Einstein statistics, and the structure is frozen at every temperature. Anharmonicity, the long free paths of sound waves, any electrons' heat and a film's interfaces are left out.", "known_error": "It usually reads low, and it failed its check on films. For about 55 bulk oxide glasses at room temperature, it gave a median 0.8 of the measured value, and 0.65 to 1.1 for eight in ten. About a quarter of those were measured as diffusivities, which we multiplied by our own heat capacities. For 19 oxide and nitride films the median was 0.8 too, but that range was 0.5 to 1.6, and it predicted the changes between one laboratory's films no better than assuming none. In–Zn and In–Ga–Zn oxides read 0.45 to 0.75, and no oxide of Hf or Zr could be checked. Other temperatures are nearly unchecked, and the cold values can be much lower still, as Si₃N₄'s was at 100 K.", "at_300_k_w_per_m_k": 0.719, "along_x_y_and_z_at_300_k_w_per_m_k": [0.696, 0.727, 0.733], "by_temperature_w_per_m_k": {"100 K": 0.391, "150 K": 0.523, "200 K": 0.611, "250 K": 0.673, "300 K": 0.719, "400 K": 0.78, "500 K": 0.817, "600 K": 0.842}}, "dielectric_response": {"method": "Perturbation theory in r²SCAN+rVV10 by our DFT code, on a shifted 2×2×2 mesh, with the ions' part from the harmonic modes at Γ. One soft mode can dominate that part in a cell.", "known_error": "These weren't themselves checked against measurements. In 356 oxide cells both constants were a median 2% above those of a method in VASP, whose static constant erred by about 25% against measured oxides. That one was 1.6 to 1.8 times too high for five of nine films with much La or Zr, and only 0.4 to 0.6 of the four highest measured constants, those of Nb₂O₅, SrTa₂O₆, LaLuO₃ and a bismuth borate.", "electronic_dielectric_constant": 2.78, "static_dielectric_constant": 8.24, "mean_born_charges_e": {"Al": 2.78, "B": 2.11, "O": -1.78, "Y": 3.66}}, "notes_on_the_results": {"caution": ["In this cell, as last relaxed in r²SCAN+rVV10 by our DFT code, boron has only two neighbours within 2 Å at 1 of 18 sites. The learned potential's fast quench often leaves such atoms, which a real glass needn't have. In r²SCAN+rVV10, cells with them typically have a harmonic mode at 1,800 to 2,100 cm⁻¹, which cells without them lack."]}, "run_times": ["r²SCAN+rVV10 relaxation, perturbation theory with a field and Allen–Feldman sums in our DFT code (100 atoms): 395 s on 16 vCPUs (AMD EPYC)."]}